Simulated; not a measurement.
{"formula": "Ca5Zn2Sn5", "space_group": "Immm", "property": "relaxed structure and formation energy", "method": {"name": "r²SCAN", "program": "dft", "known_error": "On alloys and other crystals with few anions or none in our tests, it missed measured formation enthalpies by 0.05 eV per atom and volumes by 1.5% on average. Its competing phases and elements may have used any of our builds. Put on one zero, their energies agreed within 0.13 meV per atom in nine of ten, but about one magnetic run in fifty ended in another state."}, "notes": ["A learned potential took the relaxation's first steps, and DFT finished it. No distortion of lower symmetry was looked for, except any that an order of spins or orbitals brings, so the crystal may be unstable against one.", "The values with spin–orbit coupling rest on a further run, with no atom moved. All the others leave it out.", "The hull is built from a list of measured and predicted phases of these elements, in the same method. Most of those were relaxed by a learned potential and then loosely by DFT, which in a few left the potential's cell as it was.", "The states at the Fermi level are averaged over about 0.1 eV.", "A label such as Ca1 counts that element's sites, in the structure's order.", "The formation energy is relative to fcc Ca, hcp Zn and grey Sn.", "Our list of phases has no other structure of this formula, so none was compared.", "r²SCAN puts grey tin, the reference for Sn, about 0.1 eV per atom too far below white tin, the metal (against the real difference in Mehl et al., arXiv:2010.07168). So a metal's formation energy can be about 0.1 eV too high for each Sn atom, as our fit to measured intermetallics also finds, with a wide scatter. That changes its energy above the hull only where elemental Sn is a competing phase."], "structure": {"cell": {"a": 4.689, "b": 10.023, "c": 13.638}, "sites": [["Ca", "2a", 0, 0, 0], ["Ca", "8l", 0, 0.308, 0.143], ["Zn", "4j", 0.5, 0, 0.1532], ["Sn", "2c", 0.5, 0.5, 0], ["Sn", "4h", 0, 0.3043, 0.5], ["Sn", "4i", 0, 0, 0.2584]], "relaxed_in": "r²SCAN", "before_relaxation": {"source": "a calculated one from the Alexandria database", "space_group": "C2/m", "cell": {"a": 16.884, "b": 4.741, "c": 10.139, "beta": 126.66}, "sites": [["Ca", "2a", 0, 0, 0], ["Ca", "4i", 0.1417, 0, 0.4494], ["Ca", "4i", 0.1451, 0, 0.8361], ["Zn", "4i", 0.3466, 0, 0.841], ["Sn", "2d", 0, 0.5, 0.5], ["Sn", "4i", 0.2598, 0, 0.2609], ["Sn", "4i", 0.4971, 0, 0.194]]}}, "values": {"formation_energy_eV_per_atom": -0.607, "energy_above_hull_meV_per_atom": 63, "cohesive_energy_eV_per_atom": 3.08, "band_gap_eV": 0.0, "states_at_fermi_level_per_eV_per_atom": 0.25, "unenhanced_sommerfeld_coefficient_mJ_per_K2_per_mol_of_atoms": 0.58, "density_g_per_cm3": 4.79, "volume_Å3_per_atom": 26.71, "magnetic_order": "none", "formation_energy_with_spin_orbit_eV_per_atom": -0.609, "band_gap_with_spin_orbit_eV": 0.0, "states_at_fermi_level_with_spin_orbit_per_eV_per_atom": 0.25, "dimensions_of_bonding": 3, "is_polar": false, "nearest_neighbours_Å": {"Zn–Sn": 2.75, "Sn–Sn": 3.05, "Ca–Sn": 3.06}, "neighbours": {"Ca1": "6 Sn (4 at 3.06 and 2 at 3.52 Å), 4 Zn at 3.14 Å and 4 Ca at 3.65 Å", "Ca2": "7 Sn at 3.25 to 3.61 Å, 1 Zn at 3.38 Å and 5 Ca at 3.65 to 3.92 Å [2 more Zn at 3.88 Å]", "Zn": "4 Sn (2 at 2.75 and 2 at 2.87 Å) and 4 Ca (2 at 3.14 and 2 at 3.38 Å)", "Sn1": "4 Sn (2 at 3.05 and 2 at 3.29 Å) and 8 Ca at 3.61 Å", "Sn2": "2 Zn at 2.87 Å, 1 Sn at 3.05 Å and 6 Ca (2 at 3.06 and 4 at 3.25 Å)", "Sn3": "2 Zn at 2.75 Å (117° apart), 1 Sn at 3.29 Å and 7 Ca (4 at 3.32, 2 at 3.47 and 1 at 3.52 Å)"}, "lowest_mixture_of_other_formulas": [{"formula": "CaSn", "space_group": "Cmcm", "share_of_atoms": 0.5, "formation_energy_eV_per_atom": -0.75, "structure_is_from": "the Materials Project"}, {"formula": "CaZnSn", "space_group": "P6_3mc", "share_of_atoms": 0.5, "formation_energy_eV_per_atom": -0.59, "structure_is_from": "the Materials Project"}], "energy_above_that_mixture_meV_per_atom": 63}, "notes_on_the_results": {"notes": ["The crystal's relaxation began in space group C2/m with 12 atoms in the primitive cell, and ended within 0.03 Å of the higher symmetry of space group Immm.", "No moments survive from a start with parallel spins.", "Its electrons could fill whole bands, but these overlap the next by at least 1.09 eV."]}, "run_times": {"relaxation_and_ground_state": ["The learned potential PET-MAD, first guess at the structure, which DFT may not use (12 atoms): 10 s on 4 vCPUs (Intel Xeon).", "r²SCAN single point, 2 runs (12 atoms): 19 s (135 k-points, light settings) and 23 s (40 k-points, spin-polarised) on 4 vCPUs (AMD EPYC).", "r²SCAN single point (12 atoms, 135 k-points, spin-polarised, light settings): 12 s on 16 vCPUs (AMD EPYC).", "r²SCAN relaxation, 2 runs (12 atoms): 21 s (288 k-points, 5 steps) and 24 s (135 k-points, 8 steps) on 16 vCPUs (AMD EPYC).", "r²SCAN single point with band energies (12 atoms, 135 k-points, bands at 218 k-points): 26 s on 16 vCPUs (AMD EPYC).", "r²SCAN single point with density of states (12 atoms, 72 k-points, 576-point k-mesh for the density of states): 11 s on 16 vCPUs (AMD EPYC).", "r²SCAN+SOC single point with density of states (12 atoms, 72 k-points, 576-point k-mesh for the density of states): 59 s on 16 vCPUs (AMD EPYC).", "Together these used 44 vCPU-minutes."]}}